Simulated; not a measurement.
{"material": "amorphous SiO₂/largely crystalline HfO₂ with an oxide layer of 75% Sc and 25% Bi", "family": "dipole layers between amorphous silica and largely crystalline hafnia", "design": {"dopant": "Bi", "codopant": "Sc", "share": 75}, "added_cations_1e14_per_cm2": {"Bi": 1.81, "Sc": 5.44}, "method": "Learned potentials made this structure. NEP89 quenched the two films, and PET-MAD relaxed them, and then, with every mass set to 25 u, melted the middle of the stack at 5000 K, held it at 3200 K for 4.5 ps, cooled it to 1400 K in 9 ps and then to 100 K, and relaxed it. r²SCAN at 500 eV (PAW, Γ point, dipole correction) then relaxed it for up to 12 steps, towards 0.12 eV/Å. Atoms tagged 0 stayed where the potentials put them, and those tagged 2 moved as one body. The undoped stacks' and crystalline oxides' values were calculated beforehand in the DFT code, with the same PAW files. A threshold shift is the vacuum step of a blank, which is the same stack with a layer of HfO₂, less this stack's.", "check_against_measurements": "This method missed its check: for six elements, differences between mean shifts were 0.32 V off, where 0.25 was allowed and predicting no change gives 0.44. That supports a large change's direction, and not its size. The other quantities are unchecked. No measured shift was compared for Bi. Measured with Sc alone, in other stacks: −0.05 V for a whole film of its oxide, with fixed charge taken out (Adachi et al., ECS Transactions 11(4), 157, 2007).", "limits": "There is no silicon channel, gate metal or fixed charge, and the layer was put at the interface by hand. The potentials have no explicit long-range electrostatics. PET-MAD's energies favour large dipoles more than r²SCAN's do, so it probably exaggerates differences between layers. The slab's free faces can set its gap. The melt's height is fixed by an assumed volume for each oxide, which the added thickness mostly repeats.", "note": "This is one small glass. Its step scatters from glass to glass by 0.6 to 1.2 V, depending on the layer, so only the mean of many is a prediction. A state's shares are as the DFT code divides it among the atoms, and another division would give other shares.", "zero_of_the_shifts": "The blank only adds HfO₂ to HfO₂, which should shift nothing, yet its vacuum step lies 0.26 ± 0.05 V from that of the stack with no layer, for an unknown cause. So the zero of these shifts is unsure by about that much, and those from the blank were mostly more negative than the measured ones.", "threshold_shift_of_all_cells_V": {"mean": -0.292, "standard_error": 0.066, "cells": 126, "mean_from_the_stack_with_no_layer": -0.022}, "r2SCAN": {"vacuum_step_hafnia_less_silica_eV": 0.075, "slab_gap_eV": 3.403, "highest_filled_state_shares": {"O": 0.95, "Si": 0.0, "Hf": 0.04, "Sc": 0.0, "Bi": 0.0}, "lowest_empty_state_shares": {"O": 0.44, "Si": 0.03, "Hf": 0.02, "Sc": 0.06, "Bi": 0.45}, "threshold_shift_V": -1.082, "largest_force_left_eV_per_angstrom": 0.037, "dopants": {"Bi": {"effective_coordination_number": 2.85, "oxygen_bond_angstrom": 2.119, "share_of_its_oxygens_on_Si": 0.0, "share_of_its_oxygens_on_Hf": 0.8}, "Sc": {"effective_coordination_number": 4.73, "oxygen_bond_angstrom": 2.052, "share_of_its_oxygens_on_Si": 0.43, "share_of_its_oxygens_on_Hf": 0.52}}, "Si_O_Si_bridges": 41, "oxygens_on_one_Si": 13, "O_O_bonds": 0}, "structure_from_the_learned_potentials": {"cell_angstrom": [10.5, 10.5, 29.0], "elements": "O Si O Si O O O O O O Si O Si O O O O Si O Si O O O Si O O Si O O O O Si Si Si O O Si O Si O O O O O O O Si Si Si O Si O Si Si O Si O O O O Si O Si Si O O O O O O Si O O Hf O O Hf Hf Hf Hf O Hf O O Hf O Hf Hf Hf Hf O Hf O O O Hf O O Hf Hf O O O O O O O O O O O Hf Hf O O O O O Hf O Hf Hf O Hf Hf O O O Hf O O O O O O O Hf O O O O O O O O O O O O Sc Bi O Sc Sc O Sc Sc O O O O Sc Bi O", "tags": "01110011101001001010010001100110000011100011000111010000011110111111101121121222211212222111122112211222212212121121222121121112222112111112121111111111111111111111", "positions_angstrom": [[3.092, 1.121, 7.682], [9.676, 9.446, 13.505], [5.218, 6.273, 9.939], [5.714, 3.952, 14.06], [2.183, 6.984, 5.891], [3.866, 6.94, 7.932], [1.941, 1.78, 10.081], [1.637, 7.909, 10.611], [2.515, 10.126, 11.638], [9.058, 6.115, 8.6], [2.683, 9.082, 10.305], [5.565, 9.463, 7.524], [1.804, 0.98, 8.648], [0.117, 5.79, 10.488], [3.583, 2.873, 5.868], [0.832, 9.074, 6.53], [6.875, 1.118, 12.115], [8.568, 6.41, 7.09], [2.056, 9.928, 9.121], [7.041, 9.083, 8.085], [3.903, 4.361, 8.165], [9.523, 7.882, 13.786], [1.005, 6.893, 8.203], [4.42, 4.039, 6.651], [9.868, 6.897, 6.2], [7.902, 3.85, 17.639], [5.843, 2.24, 11.519], [9.535, 0.22, 5.521], [8.294, 2.97, 8.151], [8.671, 1.372, 10.241], [4.21, 8.664, 10.274], [8.001, 0.454, 6.054], [0.483, 0.132, 6.256], [3.167, 1.306, 6.077], [6.786, 10.088, 5.316], [8.024, 4.979, 6.467], [4.565, 6.136, 15.421], [5.997, 7.831, 12.069], [9.0, 5.684, 10.18], [7.524, 7.674, 7.332], [7.779, 2.079, 5.876], [0.487, 0.898, 7.703], [6.763, 8.632, 9.626], [10.148, 5.125, 19.431], [7.997, 10.326, 7.583], [5.934, 3.531, 6.858], [3.774, 6.914, 6.287], [8.035, 2.769, 9.713], [2.75, 1.372, 11.472], [0.728, 10.08, 13.434], [7.532, 3.424, 6.799], [5.446, 5.595, 14.067], [3.947, 5.738, 9.038], [5.308, 9.598, 5.927], [4.627, 8.132, 5.575], [0.841, 7.464, 6.679], [4.285, 0.281, 5.509], [6.445, 2.723, 10.081], [4.344, 1.591, 11.311], [8.851, 9.818, 12.131], [8.486, 0.88, 11.803], [4.343, 5.45, 5.823], [1.314, 6.573, 9.756], [5.615, 7.808, 10.52], [8.759, 4.059, 10.401], [4.972, 0.642, 15.766], [2.151, 2.036, 12.799], [2.612, 5.625, 9.934], [2.993, 5.731, 15.359], [1.712, 0.873, 5.444], [2.222, 9.447, 13.307], [8.205, 6.411, 11.334], [3.681, 3.212, 21.677], [8.592, 7.703, 16.026], [2.57, 10.11, 17.853], [8.882, 8.459, 23.632], [3.431, 6.723, 19.541], [10.178, 3.208, 23.26], [2.267, 8.46, 22.159], [4.93, 3.208, 23.261], [6.402, 10.208, 21.869], [7.344, 10.11, 19.148], [7.822, 1.524, 19.986], [8.931, 6.707, 21.674], [8.815, 3.307, 19.434], [8.881, 1.461, 23.631], [10.178, 6.707, 23.259], [10.18, 10.207, 23.26], [7.516, 1.458, 22.156], [1.262, 6.466, 14.859], [5.499, 9.663, 19.155], [3.621, 3.126, 19.547], [2.422, 1.432, 20.018], [8.93, 10.207, 21.674], [3.633, 8.461, 23.635], [8.837, 4.128, 15.702], [8.167, 9.131, 17.436], [3.632, 4.965, 23.636], [2.266, 4.961, 22.16], [9.002, 6.838, 19.586], [0.211, 5.111, 16.332], [0.823, 4.958, 23.682], [3.632, 1.461, 23.634], [8.882, 4.96, 23.632], [1.153, 6.71, 21.871], [0.05, 10.45, 17.751], [8.932, 3.208, 21.673], [6.075, 8.457, 23.68], [5.252, 4.063, 19.085], [6.404, 3.208, 21.871], [9.452, 2.191, 16.031], [4.93, 10.207, 23.261], [1.09, 4.747, 18.11], [5.222, 6.88, 18.933], [6.074, 1.458, 23.682], [7.72, 8.356, 20.083], [1.153, 3.208, 21.872], [1.153, 10.21, 21.872], [7.517, 4.958, 22.156], [0.027, 2.815, 18.539], [2.265, 1.459, 22.16], [1.107, 8.659, 17.928], [4.574, 7.739, 15.581], [7.516, 8.459, 22.157], [3.708, 10.338, 19.485], [2.062, 6.665, 18.014], [7.667, 5.05, 20.014], [3.681, 10.209, 21.676], [4.929, 6.707, 23.26], [6.402, 6.708, 21.869], [3.682, 6.711, 21.676], [10.46, 8.08, 19.348], [10.096, 3.64, 14.115], [0.824, 8.458, 23.684], [7.064, 3.502, 14.836], [2.501, 3.307, 17.865], [6.411, 5.447, 18.272], [2.517, 4.922, 19.984], [2.145, 7.935, 13.69], [0.824, 1.457, 23.684], [2.652, 8.522, 19.952], [6.074, 4.957, 23.682], [5.375, 5.366, 16.583], [0.212, 7.904, 16.216], [1.672, 1.529, 15.693], [4.446, 3.193, 14.699], [3.512, 10.166, 13.923], [4.571, 1.546, 18.67], [7.256, 0.933, 17.517], [7.515, 7.037, 13.173], [0.433, 3.89, 12.236], [7.114, 8.42, 14.752], [3.386, 1.553, 14.767], [1.407, 1.448, 17.749], [9.536, 1.736, 12.627], [8.942, 0.378, 16.671], [0.008, 1.66, 14.458], [8.138, 6.564, 17.704], [1.082, 5.563, 13.177], [8.282, 5.968, 14.95], [9.209, 10.361, 14.759], [5.315, 9.34, 14.904], [5.767, 2.274, 16.985], [5.786, 3.526, 12.474]]}, "structure_after_r2SCAN": {"cell_angstrom": [10.5, 10.5, 29.0], "elements": "O Si O Si O O O O O O Si O Si O O O O Si O Si O O O Si O O Si O O O O Si Si Si O O Si O Si O O O O O O O Si Si Si O Si O Si Si O Si O O O O Si O Si Si O O O O O O Si O O Hf O O Hf Hf Hf Hf O Hf O O Hf O Hf Hf Hf Hf O Hf O O O Hf O O Hf Hf O O O O O O O O O O O Hf Hf O O O O O Hf O Hf Hf O Hf Hf O O O Hf O O O O O O O Hf O O O O O O O O O O O O Sc Bi O Sc Sc O Sc Sc O O O O Sc Bi O", "tags": "01110011101001001010010001100110000011100011000111010000011110111111101121121222211212222111122112211222212212121121222121121112222112111112121111111111111111111111", "positions_angstrom": [[3.092, 1.121, 7.682], [9.668, 9.543, 13.453], [5.218, 6.283, 9.929], [5.651, 4.087, 13.927], [2.183, 6.984, 5.891], [3.866, 6.94, 7.932], [1.93, 1.811, 10.048], [1.633, 7.931, 10.604], [2.523, 10.18, 11.589], [9.058, 6.115, 8.6], [2.679, 9.1, 10.289], [5.565, 9.463, 7.524], [1.804, 0.98, 8.648], [0.099, 5.825, 10.482], [3.583, 2.873, 5.868], [0.832, 9.074, 6.53], [6.858, 1.229, 12.101], [8.568, 6.41, 7.09], [2.046, 9.929, 9.098], [7.041, 9.083, 8.085], [3.903, 4.361, 8.165], [9.534, 7.976, 13.714], [1.005, 6.893, 8.203], [4.42, 4.039, 6.651], [9.868, 6.897, 6.2], [7.858, 4.045, 17.506], [5.818, 2.315, 11.458], [9.535, 0.22, 5.521], [8.294, 2.97, 8.151], [8.64, 1.4, 10.209], [4.197, 8.676, 10.213], [8.001, 0.454, 6.054], [0.483, 0.132, 6.256], [3.167, 1.306, 6.077], [6.786, 10.088, 5.316], [8.024, 4.979, 6.467], [4.502, 6.268, 15.29], [5.94, 7.909, 12.048], [8.98, 5.715, 10.181], [7.524, 7.674, 7.332], [7.779, 2.079, 5.876], [0.487, 0.898, 7.703], [6.761, 8.64, 9.618], [10.068, 5.337, 19.322], [7.997, 10.326, 7.583], [5.934, 3.531, 6.858], [3.774, 6.914, 6.287], [8.022, 2.805, 9.709], [2.762, 1.417, 11.426], [0.708, 10.194, 13.351], [7.532, 3.424, 6.799], [5.36, 5.721, 13.932], [3.947, 5.738, 9.038], [5.308, 9.598, 5.927], [4.627, 8.132, 5.575], [0.841, 7.464, 6.679], [4.285, 0.281, 5.509], [6.424, 2.772, 10.016], [4.348, 1.62, 11.229], [8.811, 9.899, 12.098], [8.462, 0.961, 11.781], [4.343, 5.45, 5.823], [1.309, 6.592, 9.761], [5.598, 7.829, 10.502], [8.74, 4.092, 10.403], [4.961, 0.794, 15.652], [2.181, 2.104, 12.741], [2.602, 5.632, 9.924], [2.93, 5.864, 15.268], [1.712, 0.873, 5.444], [2.199, 9.555, 13.261], [8.17, 6.473, 11.294], [3.597, 3.446, 21.547], [8.554, 7.892, 15.961], [2.508, 10.314, 17.719], [8.797, 8.692, 23.502], [3.341, 6.949, 19.418], [10.094, 3.441, 23.13], [2.183, 8.693, 22.029], [4.846, 3.441, 23.132], [6.318, 10.441, 21.74], [7.258, 10.329, 19.066], [7.732, 1.759, 19.866], [8.846, 6.94, 21.544], [8.752, 3.532, 19.323], [8.797, 1.694, 23.502], [10.094, 6.94, 23.13], [10.095, 10.44, 23.131], [7.431, 1.691, 22.026], [1.195, 6.598, 14.788], [5.416, 9.874, 19.053], [3.556, 3.349, 19.417], [2.345, 1.661, 19.873], [8.846, 10.44, 21.544], [3.548, 8.694, 23.505], [8.769, 4.29, 15.595], [8.09, 9.313, 17.342], [3.548, 5.198, 23.506], [2.182, 5.194, 22.03], [8.916, 7.054, 19.47], [0.129, 5.293, 16.225], [0.738, 5.191, 23.552], [3.548, 1.694, 23.504], [8.798, 5.193, 23.503], [1.069, 6.943, 21.741], [-0.017, 10.652, 17.67], [8.848, 3.442, 21.544], [5.991, 8.69, 23.55], [5.229, 4.202, 18.946], [6.319, 3.441, 21.741], [9.368, 2.344, 15.926], [4.845, 10.44, 23.131], [1.016, 4.956, 18.013], [5.124, 7.052, 18.794], [5.99, 1.691, 23.553], [7.635, 8.565, 19.956], [1.068, 3.442, 21.743], [1.069, 10.443, 21.742], [7.432, 5.191, 22.026], [-0.045, 3.03, 18.425], [2.181, 1.693, 22.03], [1.046, 8.863, 17.832], [4.534, 7.871, 15.444], [7.431, 8.692, 22.027], [3.628, 10.551, 19.36], [1.99, 6.872, 17.878], [7.579, 5.271, 19.882], [3.597, 10.442, 21.546], [4.845, 6.94, 23.13], [6.318, 6.941, 21.739], [3.597, 6.944, 21.546], [10.386, 8.274, 19.231], [10.076, 3.772, 14.027], [0.74, 8.692, 23.554], [7.032, 3.672, 14.66], [2.429, 3.529, 17.744], [6.331, 5.636, 18.148], [2.445, 5.14, 19.845], [2.118, 8.048, 13.633], [0.74, 1.691, 23.554], [2.555, 8.747, 19.807], [5.99, 5.19, 23.552], [5.328, 5.509, 16.446], [0.155, 8.09, 16.134], [1.624, 1.695, 15.608], [4.395, 3.323, 14.578], [3.482, 10.285, 13.864], [4.466, 1.747, 18.514], [7.183, 1.121, 17.432], [7.496, 7.157, 13.142], [0.484, 3.982, 12.194], [7.097, 8.586, 14.64], [3.35, 1.677, 14.694], [1.343, 1.655, 17.669], [9.525, 1.829, 12.568], [8.871, 0.546, 16.598], [-0.036, 1.782, 14.407], [8.054, 6.753, 17.598], [1.066, 5.689, 13.102], [8.207, 6.137, 14.878], [9.204, 10.446, 14.714], [5.298, 9.485, 14.821], [5.706, 2.449, 16.879], [5.705, 3.639, 12.347]]}, "run_times": ["melt and quench of 2 cells with the learned potential PET-MAD, 64 runs (164 atoms): 3,296 to 5,388 s each on 4 vCPUs (AMD EPYC).", "r²SCAN relaxation, 126 runs (164 atoms): 92 to 1,962 s each on 16 vCPUs (AMD EPYC, Intel Xeon).", "HSE06 single point, 4 runs (164 atoms): 405 to 858 s each on 16 vCPUs (AMD EPYC, Intel Xeon)."]}